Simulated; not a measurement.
{"formula": "MgSn2F6", "space_group": "P2_1/c", "property": "elastic stiffness", "method": {"name": "r²SCAN, from the stresses under strains of about 1% with the atoms relaxed, at 0 K", "program": "dft", "known_error": "In our tests of r²SCAN on semiconductors and insulators without moments, the bulk modulus was typically 6% from the measured one (167 crystals), and the shear modulus 4%, mostly too high (57)."}, "notes": ["The constants are the independent ones, in Voigt's notation, with x along a and y in the plane of a and b.", "The first three moduli are a polycrystal's, as Hill's means of Reuss's and Voigt's bounds, and they give the sound speeds and the Debye temperature. The hydrostatic bulk modulus is a single crystal's, in the limit of zero pressure. The minimum conductivity is Cahill's estimate of what vibrations alone would carry in the same solid fully disordered, at high temperature, and isn't the crystal's.", "An elastically stable crystal can still have unstable vibrations.", "The values leave out spin–orbit coupling.", "The remaining notes are on the crystal's structure and ground state.", "The gap of a halide in r²SCAN is typically 25 to 35% too narrow, by our tests."], "values": {"bulk_modulus_GPa": 10.0, "shear_modulus_GPa": 7.8, "young_modulus_GPa": 18.6, "poisson_ratio": 0.19, "elastically_stable": true, "elastic_constants_GPa": {"C11": 36.5, "C12": 6.5, "C13": 3.1, "C22": 18.2, "C23": 6.8, "C33": 12.6, "C44": 12.1, "C55": 8.4, "C66": 7.3, "C15": 2.2, "C25": -0.2, "C35": 3.2, "C46": 3.1}, "density_g_per_cm3": 3.73, "hydrostatic_bulk_modulus_GPa": 8.9, "bulk_modulus_bounds_GPa": [8.9, 11.1], "shear_modulus_bounds_GPa": [6.7, 9.0], "universal_anisotropy_index": 1.9, "bulk_over_shear_modulus": 1.28, "young_moduli_along_x_y_z_GPa": [33.6, 13.3, 8.8], "linear_compressibilities_along_x_y_z_per_TPa": [19.5, 21.0, 71.3], "longitudinal_sound_speed_km_per_s": 2.34, "transverse_sound_speed_km_per_s": 1.45, "mean_sound_speed_km_per_s": 1.6, "debye_temperature_K": 179, "minimum_lattice_thermal_conductivity_W_per_m_K": 0.42}, "structure": {"cell": {"a": 5.533, "b": 7.756, "c": 9.393, "beta": 124.01}, "sites": [["Mg", "2a", 0, 0, 0], ["Sn", "4e", 0.2648, 0.1197, 0.7411], ["F", "4e", 0.1799, 0.1169, 0.2239], ["F", "4e", 0.2978, 0.6848, 0.6088], ["F", "4e", 0.2715, 0.1313, 0.9657]], "relaxed_in": "r²SCAN", "starting_structure": "a calculated one from the Alexandria database"}, "ground_state": {"method": "r²SCAN", "program": "dft", "energy_above_hull_meV_per_atom": 27, "magnetic_order": "none"}, "notes_on_the_results": {"notes": ["The remaining notes are on the crystal's structure and ground state.", "An estimate puts this formula's other structure higher. It rests on a stored DFT result in the DFT code's r²SCAN+rVV10, shifted by a fit to the scale of the DFT code's r²SCAN. Only the shift depends on a structure that a learned potential relaxed."]}, "run_times": {"this_property": ["r²SCAN relaxation in a fixed cell for the elastic constants, 9 runs (18 atoms, 54 k-points): from 8 s (1 step) to 19 s (5 steps) on 16 vCPUs (AMD EPYC), summing to 2.1 min."]}}